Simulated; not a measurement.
{"formula": "C5H12ClNO", "space_group": "P2_1/c", "property": "electric field gradients and quadrupole couplings", "method": {"name": "r²SCAN+rVV10", "program": "dft", "known_error": "In our tests on 74 crystals, 83 quadrupole couplings of various elements lay typically 10% from the measured ones, and within 25% four times in five, though small ones can be far off."}, "notes": ["The gradients are for atoms at rest. Vzz is the tensor's principal value of largest size. A coupling is the size of eQVzz/h, for the isotope's tabulated quadrupole moment Q (Stone, IAEA, INDC(NDS)-0833, 2021). A site's number counts its element's sites in the structure's order.", "Our tests had no ²H, and no ¹⁴N in a molecule. Where water or a CH₃, NH₃ or NH₄ group turns, a measured coupling is an average, and can be far smaller.", "The remaining notes are on the crystal's structure and ground state.", "In a crystal of molecules, the gap in r²SCAN+rVV10 was typically 35 to 45% narrower than by G₀W₀ in our tests."], "caution": "Some of these results are doubtful; see the notes after them.", "values": {"sites": {"C1": {"Vzz_1e21_V_per_m2": 0.88, "asymmetry": 0.78}, "C2": {"Vzz_1e21_V_per_m2": 0.97, "asymmetry": 0.63}, "C3": {"Vzz_1e21_V_per_m2": -0.58, "asymmetry": 0.66}, "C4": {"Vzz_1e21_V_per_m2": 3.38, "asymmetry": 0.23}, "C5": {"Vzz_1e21_V_per_m2": 3.61, "asymmetry": 0.21}, "H1": {"Vzz_1e21_V_per_m2": 2.79, "asymmetry": 0.03, "isotope": "2H", "quadrupole_coupling_size_MHz": 0.193, "highest_NQR_line_MHz": 0.146}, "H2": {"Vzz_1e21_V_per_m2": 2.76, "asymmetry": 0.03, "isotope": "2H", "quadrupole_coupling_size_MHz": 0.19, "highest_NQR_line_MHz": 0.144}, "H3": {"Vzz_1e21_V_per_m2": 2.8, "asymmetry": 0.03, "isotope": "2H", "quadrupole_coupling_size_MHz": 0.193, "highest_NQR_line_MHz": 0.146}, "H4": {"Vzz_1e21_V_per_m2": 2.77, "asymmetry": 0.01, "isotope": "2H", "quadrupole_coupling_size_MHz": 0.192, "highest_NQR_line_MHz": 0.144}, "H5": {"Vzz_1e21_V_per_m2": 2.75, "asymmetry": 0.04, "isotope": "2H", "quadrupole_coupling_size_MHz": 0.19, "highest_NQR_line_MHz": 0.145}, "H6": {"Vzz_1e21_V_per_m2": 2.7, "asymmetry": 0.0, "isotope": "2H", "quadrupole_coupling_size_MHz": 0.186, "highest_NQR_line_MHz": 0.14}, "H7": {"Vzz_1e21_V_per_m2": 2.54, "asymmetry": 0.05, "isotope": "2H", "quadrupole_coupling_size_MHz": 0.175, "highest_NQR_line_MHz": 0.134}, "H8": {"Vzz_1e21_V_per_m2": 2.58, "asymmetry": 0.05, "isotope": "2H", "quadrupole_coupling_size_MHz": 0.178, "highest_NQR_line_MHz": 0.136}, "H9": {"Vzz_1e21_V_per_m2": 2.54, "asymmetry": 0.04, "isotope": "2H", "quadrupole_coupling_size_MHz": 0.175, "highest_NQR_line_MHz": 0.133}, "H10": {"Vzz_1e21_V_per_m2": 2.62, "asymmetry": 0.01, "isotope": "2H", "quadrupole_coupling_size_MHz": 0.181, "highest_NQR_line_MHz": 0.136}, "H11": {"Vzz_1e21_V_per_m2": 3.53, "asymmetry": 0.14, "isotope": "2H", "quadrupole_coupling_size_MHz": 0.244, "highest_NQR_line_MHz": 0.191}, "H12": {"Vzz_1e21_V_per_m2": 3.06, "asymmetry": 0.07, "isotope": "2H", "quadrupole_coupling_size_MHz": 0.211, "highest_NQR_line_MHz": 0.162}, "O": {"Vzz_1e21_V_per_m2": -16.6, "asymmetry": 0.86, "isotope": "17O", "quadrupole_coupling_size_MHz": 10.3, "highest_NQR_line_MHz": 2.79}, "N": {"Vzz_1e21_V_per_m2": 1.85, "asymmetry": 0.33, "isotope": "14N", "quadrupole_coupling_size_MHz": 0.915, "highest_NQR_line_MHz": 0.761}, "Cl": {"Vzz_1e21_V_per_m2": -2.64, "asymmetry": 0.7, "Vzz_axis": "along a", "isotope": "35Cl", "quadrupole_coupling_size_MHz": 5.21, "highest_NQR_line_MHz": 2.81}}}, "structure": {"cell": {"a": 9.884, "b": 8.677, "c": 7.524, "beta": 96.67}, "sites": [["C", "4e", 0.0586, 0.0488, 0.2771], ["C", "4e", 0.1444, 0.6009, 0.7905], ["C", "4e", 0.1488, 0.168, 0.3836], ["C", "4e", 0.29, 0.1249, 0.337], ["C", "4e", 0.2903, 0.5494, 0.8582], ["H", "4e", 0.0408, 0.5348, 0.1756], ["H", "4e", 0.0394, 0.085, 0.1372], ["H", "4e", 0.108, 0.6841, 0.8827], ["H", "4e", 0.1226, 0.2126, 0.8499], ["H", "4e", 0.1416, 0.6585, 0.661], ["H", "4e", 0.1473, 0.1524, 0.528], ["H", "4e", 0.2964, 0.1539, 0.1959], ["H", "4e", 0.3165, 0.5764, 0.9999], ["H", "4e", 0.3783, 0.5984, 0.625], ["H", "4e", 0.3883, 0.7438, 0.7764], ["H", "4e", 0.391, 0.1973, 0.9338], ["H", "4e", 0.4911, 0.5925, 0.8096], ["O", "4e", 0.402, 0.1908, 0.4459], ["N", "4e", 0.3942, 0.6253, 0.7605], ["Cl", "4e", 0.3253, 0.5332, 0.3536]], "relaxed_in": "r²SCAN+rVV10", "starting_structure": "a measured one from the Crystallography Open Database"}, "ground_state": {"method": "r²SCAN+rVV10", "program": "dft", "energy_above_hull_meV_per_atom": 95, "magnetic_order": "none"}, "notes_on_the_results": {"notes": ["By Löwdin's projections, Cl's p orbital along the axis of Vzz holds 1.94 electrons, and the two across it 1.87 each on average. These counts move charge from anions to cations, so they compare only between sites with like neighbours, and to about 0.03 electron. In our tests an imbalance of under 0.2 electron followed the gradient poorly.", "Where the asymmetry is near 1, Vzz's sign and axis say little."]}, "run_times": {"this_property": ["r²SCAN+rVV10 single point with electric field gradients (80 atoms, 60 k-points): 20 s on 16 vCPUs (AMD EPYC).", "r²SCAN+rVV10 single point (80 atoms, 60 k-points): 37 s on 16 vCPUs (Intel Xeon).", "Together these used 15 vCPU-minutes."]}}